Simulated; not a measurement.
{"property": "core-level binding energies and their shifts (XPS)", "surface": "bare TiN(100)", "species": "SiCl4 (silicon tetrachloride), after a reaction on the surface. It is split into Cl3Si (bonded to the surface's Ti) and Cl (bonded to the surface's Ti). Within the adsorbate 1 Si–Cl bond opened.", "structure_from": "r²SCAN+rVV10 in our DFT code relaxed it, after a search with a learned potential. That search was for the whole adsorbate and met this product on the way, so other products may lie lower, and the barrier to it wasn't calculated. In that functional it lies at -2.68 eV from the clean slab and the free adsorbate.", "series": ["Core levels of the products of the adsorption of the chlorosilanes on bare TiN(100), changing the number of Cl", "Core levels of the products of the adsorption of the methylchlorosilanes on bare TiN(100), changing the number of Cl", "Core levels of the products of the adsorption of the compounds SiX4 on bare TiN(100), changing the ligands", "Core levels of the products of the adsorption of the compounds MCl4 on bare TiN(100), changing the central atom M", "Core levels of the products of the adsorption of SiCl4 on the bare (100) faces of cubic nitrides and carbides, changing the compound", "Core levels of the products of the adsorption of SiCl4 on the metals, nitrides and oxides that meet in selective deposition, changing the surface"], "slab": "The slab was cut from the bulk crystal, with 4 atomic layers. The lowest 2 are held at the bulk's places. Here its cell has 52 Ti, 52 N, Si and 4 Cl in all, on 1.16 nm², which makes 0.86 of the added species per nm².", "definition": "A binding energy is the energy that takes one electron out of that atom's core shell, with the other electrons relaxed and the nuclei held, as in the main line of an X-ray photoelectron spectrum (XPS). It counts from the Fermi level. For a shift from a gas, the clean face's work function is added. A shift is this line less the other, so that a positive one is a higher binding energy. Its initial-state part is the change in the depth of the shell's Kohn–Sham level without a hole, and its final-state part is the rest, which is negative where the hole is better screened. Satellites, multiplets and vibrations are left out.", "method": "Plane-wave PAW DFT in VASP 6.6.1, in r²SCAN, RPBE and PBEsol, all on that one structure, with a cutoff of 450 eV, real-space projectors, Gaussian smearing of 0.15 eV, a Γ-centred 3×3 mesh, and the Coulomb kernel cut off across the vacuum. The PAW files are Ti_sv, N_GW, Si_GW and Cl_GW. Each energy is the difference of two self-consistent total energies, with and without the hole (ΔSCF). The hole is spherical and has no spin, and the rest of the core is frozen. The runs have no spin. The electron goes to the Fermi level. Our own classical correction, for a charge and its mirror image with the calculated dipole, takes out the repulsion of the hole's periodic images. Charges are Bader's, from critic2, and count the hole's own. They're only a rough guide to a shift, since a hole makes its atom's basin swell, and the border between two atoms of one element moves easily. So a species' gain of Bader electrons overstates what the hole draws from the slab, most of all where its atom is bonded to the surface. A bond here is a distance within about 0.4 Å of the sum of two covalent radii.", "scale": "The calculation gives only differences, so each functional is made to match one measured line of each element, which no shift depends on: Si 2p3/2 at 107.1 eV in SiH4 gas (our estimate from the 107.3 eV that Ozaki et al., 2016 give for Si 2p, which we take for the doublet's centre); Cl 2p3/2 at 207.39 eV in HCl gas (as given by Beach, 1985); Ti 2p3/2 at 453.8 eV from the Fermi level in titanium (as given by the X-Ray Data Booklet); N 1s at 405.52 eV in NH3 gas (as given by Jana and Herbert, 2023).", "known_errors": "Our lab check was on faces of metals, clean and with atoms or small molecules. r²SCAN missed 19 measured shifts of the substrate's own top atoms by 0.07 eV on average, or 20% of their mean size (RPBE by 0.06 eV and PBEsol by 0.06 eV), and by 0.1 at most, and had the right sign in 15 of the 15 of 0.2 eV or more. It missed 34 binding energies by 0.20 eV on average, or 0.05% (RPBE by 0.26 eV and PBEsol by 0.27 eV), and by 0.7 at most. In a change of those from one species or surface to another it missed by 0.29 eV, or 23% of the changes' mean size. That met our own marks. It had no case like this one, with such a species on this sort of substrate, so these values' errors may be larger. The scale of Ti is set in a metallic crystal, and carries over to other materials less well. On such scales r²SCAN's binding energies of gases were off from measurements by -0.1 to +0.1 eV for Sn, -1.2 to -0.3 eV for Ti, -1.1 to -0.3 eV for Cr, +0.3 to +0.4 eV for Fe and +0.2 to +0.9 eV for Co (at most 0.3%), and no other element was tested. A distance between such a line and another element's has that error too, and shifts between like compounds should be surer. On the molecules by which we chose the PAW files, r²SCAN's shifts differed on average from those of all-electron PySCF, whose whole core relaxes, by 0.18 eV for Si (7%; 6 molecules; 0.11 eV in the final-state part alone), 0.09 eV for Cl (3%; 7 molecules; 0.03 eV in the final-state part alone), 0.09 eV for Ti (3%; 3 molecules; 0.10 eV in the final-state part alone) and 0.04 eV for N (1%; 8 molecules; 0.02 eV in the final-state part alone). In tests on Al, Cu or Ru, a line moved by 0.02 eV on average and 0.07 at most with the holes twice as far apart, at the same coverage (6 holes, in PBEsol); by 0.01 eV on average and 0.02 at most with a finer k-mesh (6 holes, in PBEsol); by 0.04 eV on average and 0.14 at most with a cutoff of 600 eV and exact projectors (6 holes, in r²SCAN). At the top of a tall species the holes' distance moved one by 0.11 eV. No thicker slab of a metal was tested. No shift of a surface species from a free molecule was checked against measurements, and such a one also has the error of the face's vacuum level. The lines are for this coverage, and include the field of the species in the other cells. In three PBEsol tests outside metals, a quarter of the coverage moved a line by 0.14 to 0.37 eV, or 14 to 27% of the species' change to the vacuum level. A line also depends on its structure: bonds 0.02 Å shorter moved one molecule's Hf 4f by 0.22 eV.", "substrate": {"about": "Its own lines are of a hole in a supercell of 128 atoms of the bulk crystal, at the slab's calculated lattice. The scales' crystals have lattices of their own, so even a pure metal's line can differ a little from the one that sets its scale.", "binding_energy_eV": {"Ti 2p3/2": {"r²SCAN": 454.73, "RPBE": 454.75, "PBEsol": 454.76}, "N 1s": {"r²SCAN": 397.22, "RPBE": 397.22, "PBEsol": 397.43}}, "clean_face's_work_function_eV": {"r²SCAN": 2.71, "RPBE": 2.63, "PBEsol": 2.91}, "work_function_with_the_species_in_r²SCAN_eV": 4.42}, "lines": [{"line": "Si 2p3/2", "atom": "Si1", "which_is": "Si in Cl3Si, bonded to 3 Cl, and to Ti of the surface", "atoms_like_it_with_itself": 1, "bond_lengths_ang": {"Cl": [2.06, 2.2, 2.22], "surface Ti": [2.63]}, "height_over_the_clean_face's_outermost_heavy_atom_ang": 2.4, "binding_energy_eV": {"r²SCAN": 101.94, "RPBE": 101.81, "PBEsol": 101.84}, "shifts": [{"from": "free SiCl4's Si bonded to 4 Cl", "eV": {"r²SCAN": -5.55, "RPBE": -5.48, "PBEsol": -5.24}, "initial-state_part_in_r²SCAN_eV": -3.08, "final-state_part_in_r²SCAN_eV": -2.47}], "in_r²SCAN": {"bader_charge_without_and_with_the_hole_e": [1.58, 1.08], "species'_gain_of_bader_electrons_with_the_hole": 0.78, "correction_for_the_hole's_images_already_included_eV": -0.02}}, {"line": "Cl 2p3/2", "atom": "Cl2", "which_is": "Cl, bonded to Ti of the surface", "atoms_like_it_with_itself": 1, "bond_lengths_ang": {"surface Ti": [2.33]}, "height_over_the_clean_face's_outermost_heavy_atom_ang": 2.4, "binding_energy_eV": {"r²SCAN": 197.97, "RPBE": 197.94, "PBEsol": 197.93}, "shifts": [{"from": "free SiCl4's Cl bonded to Si", "eV": {"r²SCAN": -6.04, "RPBE": -6.04, "PBEsol": -5.86}, "initial-state_part_in_r²SCAN_eV": -3.44, "final-state_part_in_r²SCAN_eV": -2.6}], "in_r²SCAN": {"bader_charge_without_and_with_the_hole_e": [-0.67, -0.01], "species'_gain_of_bader_electrons_with_the_hole": 0.43, "correction_for_the_hole's_images_already_included_eV": -0.04}}, {"line": "Cl 2p3/2", "atom": "Cl3", "which_is": "Cl in Cl3Si, bonded to Si, and to Ti of the surface", "atoms_like_it_with_itself": 2, "bond_lengths_ang": {"Si": [2.22], "surface Ti": [2.66]}, "height_over_the_clean_face's_outermost_heavy_atom_ang": 2.5, "binding_energy_eV": {"r²SCAN": 199.82, "RPBE": 199.71, "PBEsol": 199.68}, "shifts": [{"from": "free SiCl4's Cl bonded to Si", "eV": {"r²SCAN": -4.19, "RPBE": -4.27, "PBEsol": -4.11}, "initial-state_part_in_r²SCAN_eV": -1.77, "final-state_part_in_r²SCAN_eV": -2.42}], "in_r²SCAN": {"bader_charge_without_and_with_the_hole_e": [-0.75, -0.07], "species'_gain_of_bader_electrons_with_the_hole": 0.46, "correction_for_the_hole's_images_already_included_eV": -0.06}}, {"line": "Cl 2p3/2", "atom": "Cl4", "which_is": "Cl in Cl3Si, bonded to Si", "atoms_like_it_with_itself": 1, "bond_lengths_ang": {"Si": [2.06]}, "height_over_the_clean_face's_outermost_heavy_atom_ang": 4.4, "doubt": "The hole draws much of an electron from the slab, although it lies over 4 Å above the surface. That state may be weak in a spectrum, whose main line would then lie higher.", "binding_energy_eV": {"r²SCAN": 199.78, "RPBE": 199.68, "PBEsol": 199.64}, "shifts": [{"from": "free SiCl4's Cl bonded to Si", "eV": {"r²SCAN": -4.23, "RPBE": -4.29, "PBEsol": -4.15}, "initial-state_part_in_r²SCAN_eV": -2.23, "final-state_part_in_r²SCAN_eV": -2.0}], "in_r²SCAN": {"bader_charge_without_and_with_the_hole_e": [-0.74, -0.06], "species'_gain_of_bader_electrons_with_the_hole": 0.54, "correction_for_the_hole's_images_already_included_eV": -0.17}}, {"line": "Ti 2p3/2", "atom": "Ti5", "which_is": "surface Ti bonded to 5 N, and to Si of the species", "atoms_like_it_with_itself": 1, "bond_lengths_ang": {"N": [2.09, 2.1, 2.12, 2.13, 2.16], "species Si": [2.63]}, "height_over_the_clean_face's_outermost_heavy_atom_ang": -0.1, "binding_energy_eV": {"r²SCAN": 454.77, "RPBE": 454.75, "PBEsol": 454.73}, "shifts": [{"from": "the substrate's own line", "eV": {"r²SCAN": 0.04, "RPBE": 0.0, "PBEsol": -0.02}, "initial-state_part_in_r²SCAN_eV": 0.02, "final-state_part_in_r²SCAN_eV": 0.02}], "in_r²SCAN": {"bader_charge_without_and_with_the_hole_e": [1.8, 1.42], "correction_for_the_hole's_images_already_included_eV": 0.0}}, {"line": "Ti 2p3/2", "atom": "Ti6", "which_is": "surface Ti bonded to 5 N, and to Cl of the species", "atoms_like_it_with_itself": 3, "bond_lengths_ang": {"N": [2.06, 2.11, 2.11, 2.12, 2.13], "species Cl": [2.68]}, "height_over_the_clean_face's_outermost_heavy_atom_ang": -0.1, "binding_energy_eV": {"r²SCAN": 454.96, "RPBE": 454.95, "PBEsol": 454.95}, "shifts": [{"from": "the substrate's own line", "eV": {"r²SCAN": 0.24, "RPBE": 0.2, "PBEsol": 0.2}, "initial-state_part_in_r²SCAN_eV": 0.35, "final-state_part_in_r²SCAN_eV": -0.11}], "in_r²SCAN": {"bader_charge_without_and_with_the_hole_e": [1.87, 1.49], "range_of_the_like_atoms'_initial-state_shifts_from_this_one_eV": [-0.03, 0.31], "correction_for_the_hole's_images_already_included_eV": 0.0}}], "agreement_of_the_functionals": {"shifts_whose_sign_they_agree_on": 5, "shifts_whose_sign_they_disagree_on": 0, "other_shifts_within_0.1_eV_of_zero_in_one_or_more": 1, "their_mean_span": "0.15 eV, or 4% of the shifts' mean size"}, "clean_face's_top_atoms'_binding_energies_in_r²SCAN_eV": ["Ti bonded to 5 N, 0.2 Å deep: 454.80", "Ti bonded to 6 N, 2.2 Å deep: 454.55"], "structure": {"about": "In Å, with z along the outward normal. The atoms with lines are numbered, and the rest of the species and the slab's nearest atoms follow.", "cell_ang": [[10.77, 0.0, 0.0], [0.0, 10.77, 0.0], [0.0, 0.0, 21.0]], "atoms": ["Si1 0.00 0.00 0.00", "Cl2 -2.73 2.41 -0.04", "Cl3 1.95 -1.05 0.10", "Cl4 -0.07 0.73 1.93", "Ti5 -0.14 0.75 -2.52", "Ti6 -1.80 -1.77 -2.52", "Cl -1.42 -1.67 0.13", "N -1.80 -1.75 -4.58", "N -0.14 0.72 -4.61", "N -0.55 2.81 -2.49", "N -3.87 -2.18 -2.46", "N -1.38 -3.84 -2.48", "N 1.94 1.15 -2.49", "N 0.28 -1.36 -2.54", "N -2.22 0.31 -2.51", "Ti -2.63 2.38 -2.36", "Ti 2.35 -0.94 -2.52", "Ti -0.58 2.78 -4.61", "Ti -2.19 0.33 -4.60", "Ti -1.38 -3.82 -4.61", "Ti 1.91 1.12 -4.60", "Ti 0.27 -1.33 -4.60", "Ti -3.85 -2.17 -4.61", "Ti -3.45 -4.24 -2.60", "Ti 1.53 3.22 -2.60", "Ti 0.69 -3.43 -2.60", "Ti -4.28 -0.10 -2.60", "N -4.71 1.96 -2.51", "N -3.04 -6.30 -2.51", "N 2.76 -3.02 -2.48"]}, "run_times": ["the ground state of a slab in VASP, in PBEsol and then RPBE and then r²SCAN (109 atoms): 2,323 s on 16 vCPUs (AMD EPYC).", "a core hole of a slab in VASP, in PBEsol and then RPBE and then r²SCAN, 6 runs (109 atoms): 2,122 to 3,486 s each on 16 vCPUs (AMD EPYC, Intel Xeon)."]}